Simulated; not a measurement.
{"formula": "MnFe2Pd6", "space_group": "C2/m", "property": "a calculation that gave no result", "of": {"calculation": "magnetocrystalline anisotropy", "settings": {"functional": "r2SCAN", "self-consistent": false}}, "method": {"name": "magnetocrystalline anisotropy, for the crystal as relaxed in r²SCAN", "program": "dft"}, "notes": ["The remaining notes are on the crystal's structure and ground state.", "r²SCAN puts the magnetic metals Cr, Fe and Co too low in energy beside many of their compounds, so one that has been made can seem unstable, most of all where that element is among its competing phases.", "r²SCAN can give a metal moments that are too large, or that the real one lacks, and can choose the wrong order."], "caution": "The crystal's structure or ground state is in some doubt; see the notes after the results.", "structure": {"cell": {"a": 8.455, "b": 3.935, "c": 8.092, "beta": 104.18}, "sites": [["Mn", "2a", 0, 0, 0], ["Fe", "4i", 0.3143, 0, 0.7611], ["Pd", "4i", 0.0071, 0, 0.3199], ["Pd", "4i", 0.3354, 0, 0.4421], ["Pd", "4i", 0.3393, 0, 0.1021]], "relaxed_in": "r²SCAN", "starting_structure": "a calculated one from the Alexandria database"}, "ground_state": {"method": "r²SCAN", "program": "dft", "energy_above_hull_meV_per_atom": 46, "magnetic_order": "ferromagnetic", "kind_of_order_is_decided_in_this_method": false}, "notes_on_the_results": {"notes": ["The anisotropy is not settled, since the spins' response to spin–orbit coupling comes out unstable. An unstable response may be the method's fault, or the calculated collinear order may be no minimum.", "The remaining notes are on the crystal's structure and ground state.", "The magnetic order is undecided, since the lowest states are too close to rank with confidence."]}, "run_times": {"this_calculation": ["r²SCAN single point with force-theorem magnetic anisotropy, stopped by an error, 3 runs (9 atoms, 300 k-points, spin-polarised): 49 s to 2.5 min each on 16 vCPUs (AMD EPYC), summing to 4.4 min."]}}